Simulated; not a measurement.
{"series": "Hf0.5Zr0.5O2 with n La on cation sites, n Gd on cation sites and n anion vacancies, in a cell of 32 formula units, stress-free", "what_changes": "the number n", "about": "These values are gathered from the members' own records, and the series may have further members that aren't given here. A pair of members is compared in the methods that have both. The methods disagree on it if two put it in opposite orders, each by more than any stated margin, and it's otherwise too close to tell if one is within that margin. Signs are counted likewise. A percentage is null where the mean size is within the margin. Agreement between methods doesn't show that they're right.", "quantities": [{"quantity": "the monoclinic (P2₁/c) phase's energy over the polar phase's, in meV per formula unit"}, {"quantity": "the tetragonal (P4₂/nmc) phase's energy over the polar phase's, in meV per formula unit"}, {"quantity": "the polar phase's gap, in eV", "methods_and_checks": ["DFT, from structures that the learned potential PET-MAD proposed. Each semilocal functional has its own relaxations, and any other method is a single point on those of r²SCAN+rVV10. The gap counts a defect's level. The nearest checks against measurements follow. The HSE06 gap, against a film of Hf0.5Zr0.5O2: 6% too high on 1 value (mark 10%). This met our marks."], "agreement": {"margin": 0.03, "all methods": {"on_each_pair's_order": {"agree": 3, "disagree": 0}}, "r²SCAN against r²SCAN+rVV10": {"on_each_pair's_order": {"agree": 3, "disagree": 0}, "mean_difference": 0.0233, "mean_absolute_difference_as_percent_of_the_mean_size": 0.6}, "PBEsol against r²SCAN+rVV10": {"on_each_pair's_order": {"agree": 3, "disagree": 0}, "mean_difference": -0.487, "mean_absolute_difference_as_percent_of_the_mean_size": 11.6}, "LDA against r²SCAN+rVV10": {"on_each_pair's_order": {"agree": 3, "disagree": 0}, "mean_difference": -0.49, "mean_absolute_difference_as_percent_of_the_mean_size": 11.6}, "HSE06 against r²SCAN+rVV10": {"on_each_pair's_order": {"agree": 3, "disagree": 0}, "mean_difference": 1.11, "mean_absolute_difference_as_percent_of_the_mean_size": 26.3}}}, {"quantity": "the barrier to uniform reversal by the tetragonal structure, in meV per formula unit"}, {"quantity": "the barrier to uniform reversal across the cation planes, in meV per formula unit"}, {"quantity": "the barrier on the lowest free path found, in meV per formula unit"}, {"quantity": "the polarisation that reverses by the tetragonal structure, in μC/cm²", "methods_and_checks": ["DFT, from structures that the learned potential PET-MAD proposed. Each semilocal functional has its own relaxations, and any other method is a single point on those of r²SCAN+rVV10. The nearest checks against measurements follow, for r²SCAN+rVV10. The polarisation by the tetragonal route, against spontaneous ones inferred from Y-doped HfO2 films: 12% off on 3 values (mark 20%). This met our marks. That polarisation, against √3 times the remanent one of (111) HfO2 films with Ce, Y or Zr: 2.1 times as large on 5 values (mark 20%); the changes are 46% off; 2 of 2 go the right way. This missed our marks. A remanent value counts only the part of a film that is polar and switches."], "agreement": {"margin": 0.3, "all methods": {"on_each_pair's_order": {"agree": 1, "disagree": 0}}, "r²SCAN against r²SCAN+rVV10": {"on_each_pair's_order": {"agree": 1, "disagree": 0}, "mean_difference": -1.8, "mean_absolute_difference_as_percent_of_the_mean_size": 3.5}, "PBEsol against r²SCAN+rVV10": {"on_each_pair's_order": {"agree": 1, "disagree": 0}, "mean_difference": 0.55, "mean_absolute_difference_as_percent_of_the_mean_size": 1.1}, "LDA against r²SCAN+rVV10": {"on_each_pair's_order": {"agree": 1, "disagree": 0}, "mean_difference": 2.5, "mean_absolute_difference_as_percent_of_the_mean_size": 4.9}}}, {"quantity": "the polarisation that reverses across the cation planes, in μC/cm²", "methods_and_checks": ["DFT, from structures that the learned potential PET-MAD proposed. Each semilocal functional has its own relaxations, and any other method is a single point on those of r²SCAN+rVV10. The nearest checks against measurements follow, for r²SCAN+rVV10. The polarisation by the tetragonal route, against spontaneous ones inferred from Y-doped HfO2 films: 12% off on 3 values (mark 20%). This met our marks. That polarisation, against √3 times the remanent one of (111) HfO2 films with Ce, Y or Zr: 2.1 times as large on 5 values (mark 20%); the changes are 46% off; 2 of 2 go the right way. This missed our marks. A remanent value counts only the part of a film that is polar and switches."], "agreement": {"margin": 0.3, "all methods": {"on_each_pair's_order": {"agree": 3, "disagree": 0}}, "r²SCAN against r²SCAN+rVV10": {"on_each_pair's_order": {"agree": 3, "disagree": 0}, "mean_difference": 1.1, "mean_absolute_difference_as_percent_of_the_mean_size": 1.6}, "PBEsol against r²SCAN+rVV10": {"on_each_pair's_order": {"agree": 3, "disagree": 0}, "mean_difference": 0.2, "mean_absolute_difference_as_percent_of_the_mean_size": 0.6}, "LDA against r²SCAN+rVV10": {"on_each_pair's_order": {"agree": 1, "disagree": 0}, "mean_difference": -0.25, "mean_absolute_difference_as_percent_of_the_mean_size": 0.5}}}]}